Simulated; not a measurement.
{"formula": "TaPdPt3", "space_group": "C2/c", "property": "optical response and colour of a metal", "method": {"name": "r²SCAN", "program": "dft", "known_error": "In our tests on 21 metals, its reflectance near 633 nm missed the measured one by 4 percentage points in the median, but by 19 to 28 in copper, TiN and AuAl₂, and in an earlier test by 38 in VN."}, "notes": ["The spectrum is that of independent particles, without local fields or spin–orbit coupling. The free electrons' damping isn't calculated, but taken as 0.1 eV. The transitions between bands are smeared by 0.1 eV, and their lifetimes, which would smooth peaks and dips, are left out.", "A reflectance is a flat surface's at normal incidence, and the colour is that of its mirror reflection in daylight. They and ε are means over polarisations. The film is free-standing and has that mean ε, and the sunlight is AM1.5G. The sphere is far smaller than the wavelength, and a value for a range is a mean over photon energy. The dip is the lowest clear local minimum from 390 to 750 nm, and its place is only rough.", "The lowest plasmon is taken as the first energy at which ε₁ rises through zero with an ε₂ under 2, or under 5 if that zero is sharp."], "structure": {"cell": {"a": 4.845, "b": 14.056, "c": 4.815, "beta": 109.53}, "sites": [["Ta", "4e", 0, 0.1478, 0.25], ["Pd", "4e", 0, 0.3479, 0.25], ["Pt", "4e", 0, 0.5531, 0.25], ["Pt", "4e", 0, 0.7486, 0.25], ["Pt", "4e", 0, 0.9478, 0.25]], "relaxed_in": "r²SCAN", "starting_structure": "a calculated one from the Alexandria database"}, "values": {"unscreened_plasma_energy_of_free_electrons_eV": 3.6, "least_unscreened_plasma_energy_over_polarisations_eV": 2.86, "polarisation_of_plasmon_and_onset": "in the direction in which the crystal conducts best", "lowest_plasmon_eV": null, "interband_onset_eV": null, "reflectance_percent": {"450 nm": 54, "550 nm": 53, "633 nm": 55, "650 nm": 55}, "permittivity_at_633_nm": {"ε1": 6.2, "ε2": 26}, "dip_in_reflectance": {"wavelength_nm": 560, "reflectance_percent": 53}, "interband_ε2": {"0.5 eV": 88, "0.75 eV": 57, "1 eV": 41, "1.25 eV": 33, "1.5 eV": 27, "2 eV": 26, "3 eV": 25, "5 eV": 9.4}, "colour_CIELAB": {"L*": 78, "a*": 1, "b*": 0, "C*": 1}, "sunlight_absorbed_by_an_opaque_piece_percent": 40, "daylight_through_a_10_nm_film_percent": 17, "width_of_hyperbolic_range_eV": 0.0, "absorption_of_a_small_sphere_in_water_um2_per_um3": {"400 to 700 nm": 9.4, "700 to 1350 nm": 4.4}, "mean_interband_ε2_from_800_to_2500_nm": 46}, "ground_state": {"method": "r²SCAN", "program": "dft", "energy_above_hull_meV_per_atom": 51, "magnetic_order": "none"}, "notes_on_the_results": {"notes": ["The free electrons' plasma energy is 3.60 eV (4.3 at 33° from c, 3.6 at 13° from a and 2.9 along b). The plasmon is given for light polarised in the direction in which the crystal conducts best. That polarisation's ε₁ first rises through zero at 1.56 eV, but with an ε₂ of 27 that is too damped to count as a plasmon. That polarisation has no plasmon up to 24 eV.", "For light polarised in the direction in which the crystal conducts best, the ε₂ of the transitions between bands is already over 1 at 0.3 eV, the lowest energy that is looked at, so no onset is given.", "At 633 nm, depending on the polarisation, the reflectance runs from 53 to 56%, a contrast of 3 points.", "The absorption of a small sphere of it in water has no strong, clear peak between 0.5 and 5 eV, but rises to 53 μm² per μm³ by 5 eV. The sphere's plasmon needs ε₁ near −3.5 and a small ε₂.", "From 0.68 eV to 1.77 eV, ε₁ is negative for one polarisation and positive for another, and that is the widest of several such stretches. But to count as hyperbolic it has to be larger in size than ε₂ in both, and no such range is 0.05 eV wide. Within that stretch it comes nearest at 1.30 eV, where ε is −5.3 + 31i at 51° from c and 4.9 + 29i along b."]}, "run_times": {"this_property": ["r²SCAN single point with independent-particle optics (10 atoms, 360 k-points, 184 bands, k·p interpolation between the k-points): 4.5 min on 4 vCPUs (Intel Xeon)."]}}